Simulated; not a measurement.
{"formula": "YTiMnGe2", "space_group": "I-4m2", "property": "plasma frequency and Fermi velocity", "method": {"name": "r²SCAN", "program": "The DFT code and BoltzTraP2 26.3.1", "known_error": "In our tests on 28 metals, its plasma frequencies missed the measured ones by 13% in the median and were mostly too high, most of all in the magnets Fe and FeSn, at 1.7 and 2.6 times the measured."}, "notes": ["BoltzTraP2 interpolated the bands from 288 irreducible k-points. The sums over the Fermi surface are at 300 K, without spin–orbit coupling. The plasma frequency is Drude's, unscreened. All electrons are taken to have one mean free path λ, which isn't calculated. Correlations that make electrons heavier are left out.", "These are the figures of the magnetic order that is given, and can change much with that order.", "The remaining notes are on the crystal's structure and ground state.", "r²SCAN can give a metal moments that are too large, or that the real one lacks, and can choose the wrong order."], "structure": {"cell": {"a": 4.029, "c": 11.423}, "sites": [["Y", "2a", 0, 0, 0], ["Ti", "2c", 0, 0.5, 0.25], ["Mn", "2d", 0, 0.5, 0.75], ["Ge", "4e", 0, 0, 0.3894]], "relaxed_in": "r²SCAN", "starting_structure": "a calculated one from the Alexandria database"}, "values": {"plasma_frequency_eV": 1.83, "rms_fermi_velocity_1e5_m_per_s": 2.26, "resistivity_times_mean_free_path_1e-16_ohm_m2": 37.1, "lowest_plasma_frequency_eV": 1.14, "highest_plasma_frequency_eV": 2.09, "resistivity_times_mean_free_path_along_best_axis_1e-16_ohm_m2": 30.5, "resistivity_times_mean_free_path_along_worst_axis_1e-16_ohm_m2": 65.0}, "ground_state": {"method": "r²SCAN", "program": "dft", "energy_above_hull_meV_per_atom": 54, "magnetic_order": "antiferromagnetic"}, "notes_on_the_results": {"notes": ["The plasma frequency is 2.09 eV in the ab plane and 1.14 along c, with a root mean square of 1.83. On their own k-mesh, these sums have 0.47 states per eV and atom at the Fermi level.", "The resistivity times λ is 30.5 × 10⁻¹⁶ Ω m² in the ab plane and 65.0 along c, with a harmonic mean of 37.1."]}, "run_times": {"this_property": ["r²SCAN single point with band energies, 5 runs (10 atoms, 432 k-points, spin-polarised): from 20 s (bands at 50 k-points) to 64 s (bands at 320 k-points) on 16 vCPUs (AMD EPYC), summing to 3.5 min.", "BoltzTraP2, band interpolation and Boltzmann transport, 3 runs (10 atoms, 12 bands): from 3 s (50 irreducible k-points) to 4 s (288 irreducible k-points) on 4 vCPUs (AMD EPYC), summing to 10 s.", "Together these used 57 vCPU-minutes."]}}